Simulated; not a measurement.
{"formula": "BaCuSi2P3", "space_group": "P2_1/m", "property": "band gap under pressure", "method": {"name": "r²SCAN, from cells of slightly less and more volume with the shape and atoms relaxed, at 0 K", "program": "dft", "known_error": "In our tests of r²SCAN on nine mostly stiff crystals without moments, the gap's dE/d ln V was on average 1.0 eV from the measured one and its dE/dP 7 meV per GPa, though a soft crystal's error per GPa can be many times that."}, "values": {"gap_slope_with_pressure_meV_per_GPa": -105, "gap_slope_with_log_volume_eV": 4.17, "least_direct_gap_slope_with_log_volume_eV": 3.7, "hydrostatic_bulk_modulus_GPa": 39.5}, "structure": {"cell": {"a": 4.56, "b": 10.198, "c": 6.97, "beta": 109.24}, "sites": [["Ba", "2e", 0.2207, 0.25, 0.0088], ["Cu", "2e", 0.4138, 0.25, 0.5973], ["Si", "4f", 0.231, 0.559, 0.5274], ["P", "2e", 0.9147, 0.25, 0.3685], ["P", "4f", 0.3785, 0.5539, 0.2467]], "relaxed_in": "r²SCAN", "starting_structure": "a calculated one from the Open Quantum Materials Database"}, "ground_state": {"method": "r²SCAN", "program": "dft", "energy_above_hull_meV_per_atom": 9, "band_gap_eV": 0.77, "magnetic_order": "none"}, "notes_on_the_results": {"notes": ["With 2% less and more volume (steps of 0.02 in ln V), and the shape and atoms relaxed, the pressure changes by +0.82 and −0.76 GPa, which is a bulk modulus of 39.5 GPa. Each 1% of volume changes a by 0.36%, b by 0.18% and c by 0.50%, and the angles too.", "The r²SCAN gap changes by −89 meV when squeezed and by +78 meV when stretched, so dE/d ln V is 4.17 eV and dE/dP is −105.4 meV per GPa.", "The least direct gap changes by −79 meV when squeezed and by +69 meV when stretched, so its dE/d ln V is 3.70 eV and its dE/dP is −93.7 meV per GPa.", "The remaining notes are on the crystal's structure and ground state.", "At its size, the gap in r²SCAN is typically 20 to 40% too narrow, by our tests, and can be under half the real one."]}, "run_times": {"this_property": ["r²SCAN relaxation in a fixed cell, 7 runs (14 atoms, 144 k-points): from 12 s (2 steps) to 24 s (6 steps) on 16 vCPUs (AMD EPYC), summing to 2.2 min.", "r²SCAN single point with band energies, 3 runs (14 atoms, bands at 50 k-points): from 6 s (40 k-points) to 11 s (90 k-points) on 16 vCPUs (AMD EPYC), summing to 24 s.", "Together these used 42 vCPU-minutes."]}}